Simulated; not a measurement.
{"formula": "MgZn4Se5", "space_group": "P3m1", "property": "band gap under pressure", "method": {"name": "r²SCAN, from cells of slightly less and more volume with the shape and atoms relaxed, at 0 K", "program": "dft", "known_error": "In our tests of r²SCAN on nine mostly stiff crystals without moments, the gap's dE/d ln V was on average 1.0 eV from the measured one and its dE/dP 7 meV per GPa, though a soft crystal's error per GPa can be many times that."}, "notes": ["The remaining notes are on the crystal's structure and ground state.", "The gap in r²SCAN is typically 20 to 30% too narrow, by our tests."], "structure": {"cell": {"a": 4.038, "c": 33.209}, "sites": [["Mg", "1a", 0, 0, 0], ["Mg", "1a", 0, 0, 0.2048], ["Zn", "1a", 0, 0, 0.4056], ["Zn", "1a", 0, 0, 0.6024], ["Zn", "1a", 0, 0, 0.7991], ["Zn", "1b", "1/3", "2/3", 0.1023], ["Zn", "1b", "1/3", "2/3", 0.3072], ["Zn", "1b", "1/3", "2/3", 0.504], ["Zn", "1b", "1/3", "2/3", 0.7008], ["Zn", "1b", "1/3", "2/3", 0.8974], ["Se", "1a", 0, 0, 0.1271], ["Se", "1a", 0, 0, 0.3315], ["Se", "1a", 0, 0, 0.5283], ["Se", "1a", 0, 0, 0.7251], ["Se", "1a", 0, 0, 0.9222], ["Se", "1b", "1/3", "2/3", 0.0285], ["Se", "1b", "1/3", "2/3", 0.2334], ["Se", "1b", "1/3", "2/3", 0.4299], ["Se", "1b", "1/3", "2/3", 0.6267], ["Se", "1b", "1/3", "2/3", 0.8234]], "relaxed_in": "r²SCAN", "starting_structure": "a calculated one from the Alexandria database"}, "values": {"gap_slope_with_pressure_meV_per_GPa": 64.7, "gap_slope_with_log_volume_eV": -3.95, "least_direct_gap_slope_with_log_volume_eV": -3.95, "hydrostatic_bulk_modulus_GPa": 61.1}, "ground_state": {"method": "r²SCAN", "program": "dft", "energy_above_hull_meV_per_atom": 14, "band_gap_eV": 1.99, "magnetic_order": "none"}, "notes_on_the_results": {"notes": ["With 2% less and more volume (steps of 0.02 in ln V), and the shape and atoms relaxed, the pressure changes by +1.27 and −1.17 GPa, which is a bulk modulus of 61.1 GPa. Each 1% of volume changes a by 0.35% and c by 0.30%.", "The r²SCAN gap changes by +79 meV when squeezed and by −79 meV when stretched, so dE/d ln V is −3.95 eV and dE/dP is 64.7 meV per GPa.", "The gap stays direct, so the least direct gap has nearly the same slope."]}, "run_times": {"this_property": ["r²SCAN relaxation in a fixed cell, 5 runs (20 atoms, 144 k-points): from 28 s (2 steps) to 81 s (5 steps) on 16 vCPUs (AMD EPYC), summing to 4.0 min.", "r²SCAN single point with band energies, 3 runs (20 atoms, 36 k-points, bands at 20 k-points): 15 to 16 s each on 16 vCPUs (AMD EPYC), summing to 47 s.", "Together these used 77 vCPU-minutes."]}}